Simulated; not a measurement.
{"formula": "Pt2CdGe", "space_group": "Pmmn", "property": "relaxed structure and formation energy", "method": {"name": "r²SCAN", "program": "our DFT code", "known_error": "On alloys and other crystals with few anions or none in our tests, it missed measured formation enthalpies by 0.05 eV per atom and volumes by 1.5% on average. Its competing phases and elements may have used any of our builds. Put on one zero, their energies agreed within 0.13 meV per atom in nine of ten, but about one magnetic run in fifty ended in another state."}, "notes": ["A learned potential took the relaxation's first steps, and DFT finished it. No distortion of lower symmetry was looked for, except any that an order of spins or orbitals brings, so the crystal may be unstable against one.", "The values with spin–orbit coupling rest on a further run, with no atom moved. All the others leave it out. In our tests on six compounds, our DFT code and VASP differed by 0.01 eV per atom on average in the coupling's effect on the formation energy.", "The hull is built from a list of measured and predicted phases of these elements, in the same method. Most of those were relaxed by a learned potential and then loosely by DFT, which in a few left the potential's cell as it was.", "In our tests the cohesive energies of 22 transition metals missed by 0.4 eV per atom on average, and a compound carries its elements' errors in proportion.", "The states at the Fermi level are averaged over about 0.1 eV.", "The formation energy is relative to fcc Pt, hcp Cd and diamond Ge."], "caution": "Some of these results are doubtful; see the notes after them.", "structure": {"origin_choice": 2, "cell": {"a": 3.776, "b": 5.527, "c": 7.037}, "sites": [["Pt", "4e", 0.25, 0.5034, 0.2106], ["Cd", "2a", 0.25, 0.25, 0.5588], ["Ge", "2b", 0.25, 0.75, 0.9075]], "relaxed_in": "r²SCAN", "before_relaxation": {"source": "a guess, made by putting other elements into another crystal's structure, and relaxing or resizing it with learned potentials", "space_group": "Pmmn", "origin_choice": 2, "cell": {"a": 3.847, "b": 5.532, "c": 6.963}, "sites": [["Pt", "4e", 0.25, 0.5009, 0.2128], ["Cd", "2a", 0.25, 0.25, 0.5655], ["Ge", "2b", 0.25, 0.75, 0.9074]]}}, "values": {"formation_energy_eV_per_atom": -0.466, "energy_above_hull_meV_per_atom": 0, "cohesive_energy_eV_per_atom": 4.54, "band_gap_eV": 0.0, "states_at_fermi_level_per_eV_per_atom": 0.28, "unenhanced_sommerfeld_coefficient_mJ_per_K2_per_mol_of_atoms": 0.65, "density_g_per_cm3": 13.01, "volume_Å3_per_atom": 18.36, "magnetic_order": "none", "formation_energy_with_spin_orbit_eV_per_atom": -0.431, "band_gap_with_spin_orbit_eV": 0.0, "states_at_fermi_level_with_spin_orbit_per_eV_per_atom": 0.29, "dimensions_of_bonding": 3, "is_polar": false, "nearest_neighbours_Å": {"Pt–Ge": 2.49, "Pt–Cd": 2.82}, "neighbours": {"Pt": "3 Ge (2 at 2.49 and 1 at 2.53 Å), 2 Pt at 2.73 and 2.80 Å and 3 Cd (1 at 2.82 and 2 at 2.84 Å)", "Cd": "6 Pt (2 at 2.82 and 4 at 2.84 Å) and 4 Cd at 3.45 Å", "Ge": "6 Pt (4 at 2.49 and 2 at 2.53 Å) [distorted trigonal prism]"}, "shortest_distances_of_other_pairs_Å": {"Ge–Ge": 3.59, "Cd–Ge": 3.7}, "lowest_mixture_of_other_formulas": [{"formula": "PtCd", "space_group": "P4/mmm", "share_of_atoms": 0.5, "formation_energy_eV_per_atom": -0.403, "structure_is_from": "the Materials Project"}, {"formula": "PtGe", "space_group": "Pnma", "share_of_atoms": 0.5, "formation_energy_eV_per_atom": -0.471, "structure_is_from": "the Materials Project"}], "energy_above_that_mixture_meV_per_atom": -29}, "notes_on_the_results": {"notes": ["Learned potentials relaxed some other structures of this formula and put them higher, and DFT didn't calculate them, so one may still be lower. The nearest is in space group Pnma, and is estimated to lie about 25 meV per atom higher.", "The relaxed crystal is itself among the listed phases, one built by analogy with a form of Pt₂InGe.", "No lower state came from starting with parallel spins."]}, "run_times": {"relaxation_and_ground_state": ["The learned potential PET-MAD, first guess at the structure, which DFT may not use (8 atoms): 10 s on 4 vCPUs (AMD EPYC).", "Our DFT code, r²SCAN single point, 5 runs (8 atoms): from 9 s (224 k-points, light settings) to 19 s (600 k-points) on 4 vCPUs (Intel Xeon), summing to 75 s.", "Our DFT code, r²SCAN relaxation, 2 runs (8 atoms): 10 s (240 k-points, 8 steps) and 19 s (600 k-points, 6 steps) on 16 vCPUs (Intel Xeon).", "Our DFT code, r²SCAN single point with band energies (8 atoms, 280 k-points, bands at 270 k-points): 9 s on 16 vCPUs (Intel Xeon).", "Our DFT code, r²SCAN single point with density of states (8 atoms, 128 k-points, 1,024-point k-mesh for the density of states): 38 s on 4 vCPUs (Intel Xeon).", "Our DFT code, r²SCAN+SOC single point with density of states (8 atoms, 128 k-points, 1,024-point k-mesh for the density of states): 47 s on 16 vCPUs (Intel Xeon).", "Together these used 31 vCPU-minutes."]}}